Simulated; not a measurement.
{"formula": "LaAcTh2As4", "space_group": "P2/m", "property": "relaxed structure and formation energy", "method": {"name": "r²SCAN+rVV10", "program": "our DFT code", "known_error": "On compounds with a large volume per atom in our tests, it missed measured formation enthalpies by 0.06 eV per atom and volumes by 1.7% on average."}, "notes": ["A learned potential took the relaxation's first steps, and DFT finished it. No distortion of lower symmetry was looked for, except any that an order of spins or orbitals brings, so the crystal may be unstable against one.", "The values with spin–orbit coupling rest on a further run, with no atom moved. All the others leave it out. In our tests on ThN and ThTe, the coupling raised the formation energy by 0.01 eV per atom in our DFT code, but by 0.06 and 0.03 in VASP.", "The hull is built from a list of measured and predicted phases of these elements, in the same method. Most of those were relaxed by a learned potential and then loosely by DFT, which in a few left the potential's cell as it was.", "In our tests the cohesive energies of Th to Cm missed by up to 1 eV per atom.", "The states at the Fermi level are averaged over about 0.1 eV.", "A label such as Th1 counts that element's sites, in the structure's order.", "The formation energy is relative to double hcp La, fcc Ac, fcc Th and grey As.", "Our list of phases has no other structure of this formula, so none was compared."], "structure": {"cell": {"a": 7.491, "b": 4.327, "c": 7.536, "beta": 109.3}, "sites": [["La", "1a", 0, 0, 0], ["Ac", "1e", 0.5, 0.5, 0], ["Th", "1f", 0, 0.5, 0.5], ["Th", "1g", 0.5, 0, 0.5], ["As", "2m", 0.2412, 0, 0.7342], ["As", "2n", 0.2505, 0.5, 0.2627]], "relaxed_in": "r²SCAN+rVV10", "before_relaxation": {"source": "a calculated one from the Alexandria database", "space_group": "P2/m", "cell": {"a": 7.519, "b": 4.344, "c": 7.565, "beta": 109.41}, "sites": [["La", "1a", 0, 0, 0], ["Ac", "1e", 0.5, 0.5, 0], ["Th", "1f", 0, 0.5, 0.5], ["Th", "1g", 0.5, 0, 0.5], ["As", "2m", 0.2409, 0, 0.7341], ["As", "2n", 0.2503, 0.5, 0.2626]]}}, "values": {"formation_energy_eV_per_atom": -1.715, "energy_above_hull_meV_per_atom": 2, "cohesive_energy_eV_per_atom": 5.84, "band_gap_eV": 0.0, "states_at_fermi_level_per_eV_per_atom": 0.4, "unenhanced_sommerfeld_coefficient_mJ_per_K2_per_mol_of_atoms": 0.95, "density_g_per_cm3": 8.14, "volume_Å3_per_atom": 28.82, "magnetic_order": "none", "formation_energy_with_spin_orbit_eV_per_atom": -1.716, "band_gap_with_spin_orbit_eV": 0.0, "states_at_fermi_level_with_spin_orbit_per_eV_per_atom": 0.4, "dimensions_of_bonding": 3, "is_polar": false, "nearest_neighbours_Å": {"Th–As": 2.99, "La–As": 3.11, "Ac–As": 3.14}, "neighbours": {"La": "6 As at 3.11 Å [LaAs₆ octahedron, angles 87 to 93°]", "Ac": "6 As at 3.14 Å [AcAs₆ octahedron, angles 87 to 93°]", "Th1": "6 As at 2.99 Å [ThAs₆ octahedron]", "Th2": "6 As (2 at 3.02 and 4 at 3.03 Å) [ThAs₆ octahedron]", "As1": "3 Th (2 at 2.99 and 1 at 3.02 Å), 1 La at 3.11 Å and 2 Ac at 3.14 Å", "As2": "3 Th (1 at 2.99 and 2 at 3.03 Å), 2 La at 3.11 Å and 1 Ac at 3.14 Å"}, "lowest_mixture_of_other_formulas": [{"formula": "LaTh4As5", "space_group": "C2/m", "share_of_atoms": 0.417, "formation_energy_eV_per_atom": -1.658, "structure_is_from": "Alexandria"}, {"formula": "LaThAs2", "space_group": "R-3m", "share_of_atoms": 0.333, "formation_energy_eV_per_atom": -1.745, "structure_is_from": "Alexandria"}, {"formula": "AcAs", "space_group": "Fm-3m", "share_of_atoms": 0.25, "formation_energy_eV_per_atom": -1.778, "structure_is_by_analogy": true}], "energy_above_that_mixture_meV_per_atom": 2}, "notes_on_the_results": {"notes": ["Through its 6 As, La shares edges with 2 La, 4 Ac and 6 Th, and corners with 6 Th. Through its 6 As, Ac shares edges with 4 La, 2 Ac and 6 Th, and corners with 6 Th. Through its 6 As, Th1 shares edges with 4 La, 2 Ac and 6 Th, and corners with 6 Ac. Through its 6 As, Th2 shares edges with 2 La, 4 Ac and 6 Th, and corners with 6 La.", "Actinium and thorium have no stable isotopes, so this crystal is radioactive.", "No lower state came from starting with parallel or opposed spins."]}, "run_times": {"relaxation_and_ground_state": ["The learned potential PET-MAD, first guess at the structure, which DFT may not use (8 atoms): 11 s on 4 vCPUs (Intel Xeon).", "Our DFT code, r²SCAN+rVV10 single point, 2 runs (8 atoms): 28 s (128 k-points, light settings) and 61 s (48 k-points, spin-polarised) on 4 vCPUs (Intel Xeon).", "Our DFT code, r²SCAN+rVV10 single point, 9 runs: from 15 s to 93 s (both of those: 8 atoms, 128 k-points, spin-polarised, light settings) on 16 vCPUs (Intel Xeon), summing to 6.8 min.", "Our DFT code, r²SCAN+rVV10 relaxation (8 atoms, 168 k-points, 5 steps): 49 s on 16 vCPUs (Intel Xeon).", "Our DFT code, r²SCAN+rVV10 single point with band energies (8 atoms, 224 k-points, bands at 297 k-points): 48 s on 16 vCPUs (Intel Xeon).", "Our DFT code, r²SCAN+rVV10 single point with density of states (8 atoms, 80 k-points, 640-point k-mesh for the density of states): 41 s on 16 vCPUs (Intel Xeon).", "Our DFT code, r²SCAN+rVV10+SOC single point with density of states (8 atoms, 80 k-points, 640-point k-mesh for the density of states): 15 min on 16 vCPUs (Intel Xeon).", "Together these used 6.6 vCPU-hours."]}}